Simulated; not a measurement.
{"formula": "Ga5Sn", "space_group": "Immm", "property": "relaxed structure and formation energy", "method": {"name": "r²SCAN", "program": "dft", "known_error": "On alloys and other crystals with few anions or none in our tests, it missed measured formation enthalpies by 0.05 eV per atom and volumes by 1.5% on average. Its competing phases and elements may have used any of our builds. Put on one zero, their energies agreed within 0.13 meV per atom in nine of ten, but about one magnetic run in fifty ended in another state."}, "notes": ["DFT took every step of the relaxation. No distortion of lower symmetry was looked for, except any that an order of spins or orbitals brings, so the crystal may be unstable against one.", "The values with spin–orbit coupling rest on a further run, with no atom moved. All the others leave it out.", "The hull is built from a list of measured and predicted phases of these elements, in the same method. Most of those were relaxed by a learned potential and then loosely by DFT, which in a few left the potential's cell as it was.", "The states at the Fermi level are averaged over about 0.1 eV.", "A label such as Ga1 counts that element's sites, in the structure's order.", "The formation energy is relative to α-Ga and grey Sn.", "r²SCAN puts grey tin, the reference for Sn, about 0.1 eV per atom too far below white tin, the metal (against the real difference in Mehl et al., arXiv:2010.07168). So a metal's formation energy can be about 0.1 eV too high for each Sn atom, as our fit to measured intermetallics also finds, with a wide scatter. That changes its energy above the hull only where elemental Sn is a competing phase."], "caution": "Some of these results are doubtful; see the notes after them.", "structure": {"cell": {"a": 4.625, "b": 5.538, "c": 9.405}, "sites": [["Ga", "2a", 0, 0, 0], ["Ga", "4i", 0, 0, 0.3039], ["Ga", "4j", 0.5, 0, 0.1536], ["Sn", "2d", 0.5, 0, 0.5]], "relaxed_in": "r²SCAN", "before_relaxation": {"source": "a calculated one from the Alexandria database", "space_group": "C2/m", "cell": {"a": 9.936, "b": 4.707, "c": 5.969, "beta": 118.1}, "sites": [["Ga", "2a", 0, 0, 0], ["Ga", "4i", 0.3182, 0, 0.164], ["Ga", "4i", 0.3478, 0, 0.6908], ["Sn", "2c", 0, 0, 0.5]]}}, "values": {"formation_energy_eV_per_atom": 0.139, "energy_above_hull_meV_per_atom": 139, "cohesive_energy_eV_per_atom": 2.77, "band_gap_eV": 0.0, "states_at_fermi_level_per_eV_per_atom": 0.46, "unenhanced_sommerfeld_coefficient_mJ_per_K2_per_mol_of_atoms": 1.09, "density_g_per_cm3": 6.44, "volume_Å3_per_atom": 20.07, "magnetic_order": "none", "formation_energy_with_spin_orbit_eV_per_atom": 0.14, "band_gap_with_spin_orbit_eV": 0.0, "states_at_fermi_level_with_spin_orbit_per_eV_per_atom": 0.46, "dimensions_of_bonding": 3, "is_polar": false, "nearest_neighbours_Å": {"Ga–Ga": 2.71, "Ga–Sn": 2.77}, "neighbours": {"Ga1": "6 Ga (4 at 2.73 and 2 at 2.86 Å) and 2 Sn at 2.77 Å", "Ga2": "5 Ga (2 at 2.71, 2 at 2.80 and 1 at 2.86 Å) and 2 Sn at 2.96 Å", "Ga3": "7 Ga at 2.71 to 2.89 Å and 1 Sn at 3.26 Å", "Sn": "8 Ga (2 at 2.77, 4 at 2.96 and 2 at 3.26 Å) [distorted hexagonal bipyramid]"}, "lowest_mixture_of_other_formulas": [{"formula": "Ga", "share_of_atoms": 0.833}, {"formula": "Sn", "share_of_atoms": 0.167}], "energy_above_that_mixture_meV_per_atom": 139, "lower_form_from_a_second_start": {"space_group": "C2/m", "cell": {"a": 11.958, "b": 3.86, "c": 5.779, "beta": 113.91}, "sites": [["Ga", "2a", 0, 0, 0], ["Ga", "4i", 0.2343, 0, 0.3392], ["Ga", "4i", 0.3563, 0, 0.0572], ["Sn", "2c", 0, 0, 0.5]]}}, "notes_on_the_results": {"notes": ["The crystal's relaxation began in space group C2/m with 6 atoms in the primitive cell, and ended within 0.03 Å of the higher symmetry of space group Immm.", "Started from a learned potential's guess instead, DFT relaxes the crystal into another form, with space group C2/m and 20.32 Å³ per atom, which is 11 meV per atom lower, and which the energy above the hull doesn't count.", "Neighbours in that form: Ga1 has 6 Ga at 2.69 Å and 2 Sn at 2.89 Å. Ga2 has 6 Ga at 2.59 to 2.85 Å and 3 Sn (1 at 3.29 and 2 at 3.51 Å). Ga3 has 7 Ga at 2.59 to 3.04 Å and 2 Sn at 3.11 Å. Sn has 12 Ga at 2.89 to 3.51 Å. The shortest Sn–Sn distance is 3.86 Å.", "The other values and the later notes are of the crystal, and not of that form.", "Another structure of this formula, one from Alexandria in space group Cmmm, lies 36 meV per atom above the crystal.", "No moments survive from a start with parallel spins."]}, "run_times": {"relaxation_and_ground_state": ["The learned potential PET-MAD, first guess at the structure, which DFT may not use (6 atoms): 12 s on 4 vCPUs (AMD EPYC).", "r²SCAN single point, 7 runs (6 atoms): from 7 s (256 k-points, light settings) to 18 s (784 k-points) on 4 vCPUs (AMD EPYC), summing to 78 s.", "r²SCAN relaxation, 4 runs (6 atoms): from 10 s (320 k-points, 7 steps) to 30 s (800 k-points, 17 steps) on 16 vCPUs (AMD EPYC), summing to 71 s.", "r²SCAN relaxation, 2 runs (6 atoms): 19 s (120 k-points, 14 steps) and 24 s (135 k-points, 11 steps) on 4 vCPUs (AMD EPYC).", "r²SCAN single point with band energies (6 atoms, 432 k-points, bands at 322 k-points): 9 s on 16 vCPUs (AMD EPYC).", "r²SCAN single point with density of states (6 atoms, 147 k-points, 1,176-point k-mesh for the density of states): 16 s on 4 vCPUs (AMD EPYC).", "r²SCAN+SOC single point with density of states (6 atoms, 147 k-points, 1,176-point k-mesh for the density of states): 17 s on 16 vCPUs (AMD EPYC).", "Together these used 36 vCPU-minutes."]}}